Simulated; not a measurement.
{"formula": "NaCoO2", "space_group": "R-3m", "property": "orbital make-up of the electronic states", "method": {"name": "r²SCAN+U (U = 2.3 eV on Co), with Löwdin's projections of the states", "program": "our DFT code", "known_error": "In our tests on eleven compounds of Cr to Ni, VASP's U, which acts on other orbitals than our DFT code's, gave the d states 1 to 9 points more of the valence edge, in one made the lowest empty state another band's, and moved the d states' centre up by up to 0.4 eV and the anion's p down by up to 0.6 in the five where those were compared, while another choice of orbitals often changes a share by 10 to 60% of itself."}, "notes": ["Our DFT code projects the states on free atoms' orbitals, made orthogonal by Löwdin's method, and our own script averages over energy, so counts and shares are approximate.", "A shell's centre is the mean energy of the middle 80% of its filled states, over all its element's atoms, and its marks are the means around their 10% and 90% points. Its count includes its share of the bonds, so a formally empty shell has one too.", "What a shell has below the lowest energy that is counted, as in the 2s bands of N, O and F, is left out, so its count can be short.", "Energies are from the valence-band top, and states are counted down to −12 eV. A shell may have gaps between its marks, so its centre is a mean and needn't be a level. Weight in a distant band can pull a mark far out, and the centre too.", "The U lowers the filled states of the shell that it acts on and raises the empty ones, so these figures depend on its size.", "The shares of the highest filled and the lowest empty state are means over any states that are degenerate with them. Those within 0.3 eV can differ, since a flatter band nearby can outweigh that state.", "The rest of the states lies in shells that aren't named, such as most elements' outer s, or in no orbital, as between the atoms. Most metals' empty p shells aren't projected on, so their neighbours' counts and shares take in part of that weight.", "The remaining notes are on the crystal's structure and ground state.", "In a compound of low-spin Fe, Co or Ni without moments, the gap in r²SCAN+U can be too wide as well as too narrow."], "structure": {"cell": {"a": 2.88, "c": 15.543}, "sites": [["Na", "3a", 0, 0, 0], ["Co", "3b", 0, 0, 0.5], ["O", "6c", 0, 0, 0.2305]], "relaxed_in": "r²SCAN+U (U = 2.3 eV on Co)", "starting_structure": "a calculated one from the Materials Project"}, "values": {"filled_shells": {"Co 3d": {"electrons_per_atom": 7.2, "centre_eV": -1.92, "lower_mark_eV": -4.8, "upper_mark_eV": -0.4}, "O 2p": {"electrons_per_atom": 5.1, "centre_eV": -3.11, "lower_mark_eV": -5.3, "upper_mark_eV": -0.7}}, "shares_within_0.3_eV_of_the_valence_band_top_percent": {"Co 3d": 57, "O 2p": 41, "the rest": 2}, "shares_within_0.3_eV_of_the_conduction_band_bottom_percent": {"Co 3d": 70, "O 2p": 19, "the rest": 11}, "shares_of_the_highest_filled_state_percent": {"Co 3d": 54, "O 2p": 44, "the rest": 2}, "shares_of_the_lowest_empty_state_percent": {"Co 3d": 72, "O 2p": 14, "the rest": 14}}, "ground_state": {"method": "r²SCAN+U", "program": "our DFT code", "energy_above_hull_meV_per_atom": 0, "magnetic_order": "none"}, "run_times": {"this_property": ["Our DFT code, r²SCAN+U single point with density of states (4 atoms, 10×10×10 k-mesh, 22×22×22 k-mesh for the density of states): 18 s on 4 vCPUs (AMD EPYC)."]}}